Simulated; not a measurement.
{"formula": "K3Sr2TaO6", "space_group": "C2/m", "property": "Bader charges", "method": {"name": "r²SCAN, with Bader's analysis of the density", "program": "our DFT code", "known_error": "In our tests on over 100 crystals, our DFT code's and VASP's mean charges of an element differed by 0.01 e in the median, and by about 0.3 e at most, in perchlorates, where our DFT code's match a calculation with all the electrons."}, "notes": ["A Bader charge is not an oxidation state: in a salt it's usually smaller, and in an alloy it also counts how the atoms share the space.", "Our own script averages the atoms' charges, and gives any maximum of the density on a bond between two like atoms of a non-metal or metalloid to those atoms.", "The values leave out spin–orbit coupling.", "The remaining notes are on the crystal's structure and ground state.", "In a wide-gap oxide of Ti, V, Nb, Ta, Mo or W, the gap in r²SCAN is typically 0 to 15% below the measured edge of absorption, by our tests."], "values": {"mean_charges_e": {"K": 0.81, "Sr": 1.56, "Ta": 2.94, "O": -1.42}, "mean_basin_volumes_Å3": {"K": 19.1, "Sr": 16.9, "Ta": 9.4, "O": 16.0}}, "structure": {"cell": {"a": 6.094, "b": 10.555, "c": 6.437, "beta": 108.54}, "sites": [["K", "2a", 0, 0, 0], ["K", "4g", 0, 0.3364, 0], ["Sr", "4h", 0, 0.1668, 0.5], ["Ta", "2d", 0, 0.5, 0.5], ["O", "4i", 0.2868, 0, 0.6863], ["O", "8j", 0.2004, 0.3623, 0.6882]], "relaxed_in": "r²SCAN", "starting_structure": "a calculated one from the Alexandria database"}, "ground_state": {"method": "r²SCAN", "program": "our DFT code", "energy_above_hull_meV_per_atom": 0, "magnetic_order": "none"}, "run_times": {"this_property": ["Our DFT code, r²SCAN single point with Bader charges (12 atoms, 192 k-points): 22 s on 4 vCPUs (Intel Xeon)."]}}